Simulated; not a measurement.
{"formula": "CsV2OS2", "space_group": "P4/mmm", "property": "magnetocrystalline anisotropy and orbital moments", "method": {"name": "r²SCAN with spin–orbit coupling, in the projected form, by second variation, summed by tetrahedra, without the spins' canting", "program": "dft", "known_error": "On 20 ferromagnetic metals in our tests, given their measured structures and orders, it had the measured easy direction for 16 and the anisotropy constant within a factor of two for 10, but another order can reverse its sign. r²SCAN has no unique form for spins that can tilt. On 60 random magnets with small cells, in the DFT code but with smearing, older PAW data and coarser k-meshes, the spin–orbit part in its multicollinear form, which we trust less, differed from the projected form's by a median of 21%, and had the other sign for 6."}, "notes": ["In the calculated order, spins are opposed in all of the V–V pairs at 2.81 Å and in none at 3.97 Å. The real crystal's pattern can be another.", "The anisotropy is for 0 K, and includes the dipolar energy. We haven't tested the orbital moments against measurements.", "The remaining notes are on the crystal's structure and ground state.", "Without a U, r²SCAN can turn an insulating sulfide or selenide with moments into a metal, as r²SCAN did GaV₄S₈ in our tests, though most such metals had no gap in HSE06 either.", "r²SCAN can give a metal moments that are too large, or that the real one lacks, and can choose the wrong order.", "r²SCAN's large moments on V made several metals' volumes over 5% too large in our tests."], "values": {"anisotropy_constant_MJ_per_m3": -0.056, "anisotropy_energy_meV_per_magnetic_atom": -0.021, "easy_plane_at_right_angles_to": "c", "direction_is_clear_of_the_k_point_error": true, "orbital_moments_μB": {"spins along c": {"V": -0.015}, "spins along a": {"V": -0.028}}}, "structure": {"cell": {"a": 3.968, "c": 7.579}, "sites": [["Cs", "1a", 0, 0, 0], ["V", "2e", 0, 0.5, 0.5], ["O", "1b", 0, 0, 0.5], ["S", "2h", 0.5, 0.5, 0.2911]], "relaxed_in": "r²SCAN", "starting_structure": "a calculated one from the Materials Project"}, "ground_state": {"method": "r²SCAN", "program": "dft", "energy_above_hull_meV_per_atom": 0, "magnetic_order": "antiferromagnetic"}, "notes_on_the_results": {"notes": ["Spin–orbit coupling is added to the collinear state by second variation. In r²SCAN the spin moments within atomic spheres are V ±1.61 μB.", "The spins lie in the plane at right angles to c. Along c they cost 0.0210 meV per magnetic atom more, so K = −0.056 MJ/m³, to within about 0.002 from the k-points and how they are summed.", "In meV per magnetic atom, the energy along a less that along c is made of −0.0392 from spin–orbit coupling in second variation with smearing, −0.0011 from removing the smearing and +0.0193 from the dipolar fields between the atoms (without a sample's shape). Half the change in each element's spin–orbit energy is Cs +0.0027, V −0.0363, O −0.0037, S −0.0016. That splits what two elements cause together equally between them, and would add up to the first part if second order were exact.", "Orbital moments are means over a site's atoms, projected on orthogonalised (Löwdin) atomic orbitals, in second variation, and positive where parallel to the atom's spin.", "The dipolar part is summed over the spin density of the run without spin–orbit coupling. It leaves out each atom's field on itself, taking an atom to be all the points that lie nearest to it. With touching spheres as the atoms, it would be +0.026 meV per magnetic atom, in place of +0.019.", "In its projected form, r²SCAN sees the spin density only along the direction that is being tested, so a tilt of the spins away from that direction has no exchange field. Symmetry lets the spins cant when they lie along some of these directions. The projected form leaves out the energy of that canting, which can exceed the whole anisotropy, and reverse its sign.", "The finest k-mesh has 1,600 points. The directions' energies are summed on it by tetrahedra, which have no smearing but converge more slowly with the k-mesh. The density, the spin and orbital moments and the elements' shares have a Gaussian smearing of 0.1 eV. The PAW data and the cutoff, of 594 eV, are the defaults of the DFT code."]}, "run_times": {"this_property": ["r²SCAN single point (12 atoms, 200 k-points, spin-polarised): 22 s on 4 vCPUs (Intel Xeon).", "NumPy and SciPy, dipolar sum over the spin density: 6 s on 4 vCPUs (Intel Xeon).", "r²SCAN single point with force-theorem magnetic anisotropy, continued from the converged state (12 atoms, 200 k-points, 1,600-point k-mesh for the non-self-consistent bands, spin-polarised): 3.5 min on 4 vCPUs (Intel Xeon).", "Together these used 16 vCPU-minutes."]}}